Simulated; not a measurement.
{"formula": "Pd2SnO6", "space_group": "C2/m", "property": "spin–orbit splittings at the band edges", "method": {"name": "r²SCAN with spin–orbit coupling", "program": "dft", "known_error": "In our tests on 11 semiconductors with no atom heavier than tellurium, r²SCAN's split-off energies were typically 5% under the measured ones (in Carrier and Wei, arXiv:cond-mat/0403409), while its gaps are usually too narrow, and its spin splittings have had only one test against measurement (Sakano et al., arXiv:1205.3005)."}, "notes": ["The bands, and so the gap, were made self-consistent with spin–orbit coupling, with no atom moved.", "The crystal has an inversion, which with time reversal keeps every level twofold, so no band's spins are split.", "Coordinates of k are in the reciprocal axes of the conventional cell.", "The remaining notes are on the crystal's structure and ground state.", "The gap of an oxide of Zn, Cd, In or tetravalent Sn in r²SCAN+rVV10 is often half the real one."], "structure": {"cell": {"a": 12.236, "b": 3.11, "c": 5.572, "beta": 93.13}, "sites": [["Pd", "4i", 0.3326, 0, 0.6604], ["Sn", "2a", 0, 0, 0], ["O", "4i", 0.1678, 0, 0.1101], ["O", "4i", 0.1716, 0, 0.5725], ["O", "4i", 0.4937, 0, 0.7544]], "relaxed_in": "r²SCAN+rVV10", "starting_structure": "a calculated one from the Alexandria database"}, "values": {"r²SCAN_gap_without_the_coupling_eV": 1.54, "r²SCAN_gap_with_the_coupling_eV": 1.54, "valence_top_at": "near k = (0.96, 0.13, 0)", "conduction_bottom_at": "near k = (0, 0.33, 0.5)", "valence_spin_splitting_meV": 0, "valence_spin_splitting_coefficient_α_eV_Å": 0, "conduction_spin_splitting_meV": 0, "conduction_spin_splitting_coefficient_α_eV_Å": 0}, "ground_state": {"method": "r²SCAN+rVV10", "program": "dft", "energy_above_hull_meV_per_atom": 102, "magnetic_order": "none"}, "notes_on_the_results": {"notes": ["Without the coupling, neither edge is a threefold level that lies clear of the other bands, so no split-off energy is given."]}, "run_times": {"this_property": ["r²SCAN single point, 2 runs (9 atoms): 6 s (80 k-points) and 14 s (360 k-points) on 4 vCPUs (AMD EPYC).", "r²SCAN single point with band energies, 3 runs (9 atoms, 80 k-points): from 7 s (bands at 34 k-points) to 15 s (bands at 183 k-points) on 4 vCPUs (AMD EPYC), summing to 29 s.", "r²SCAN+SOC single point with band energies (9 atoms, 80 k-points, with a search for the band edges over many further k-points): 9 s on 16 vCPUs (AMD EPYC).", "Together these used 5.7 vCPU-minutes."]}}